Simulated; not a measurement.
{"formula": "Ca2Ir5InSi2", "space_group": "P4/mbm", "property": "relaxed structure and formation energy", "method": {"name": "r²SCAN", "program": "our DFT code", "known_error": "On alloys and other crystals with few anions or none in our tests, it missed measured formation enthalpies by 0.05 eV per atom and volumes by 1.5% on average. Its competing phases and elements may have used any of our builds. Put on one zero, their energies agreed within 0.13 meV per atom in nine of ten, but about one magnetic run in fifty ended in another state."}, "notes": ["A learned potential took the relaxation's first steps, and DFT finished it. No distortion of lower symmetry was looked for, except any that an order of spins or orbitals brings, so the crystal may be unstable against one.", "The values with spin–orbit coupling rest on a further run, with no atom moved. All the others leave it out. In our tests on six compounds, our DFT code and VASP differed by 0.01 eV per atom on average in the coupling's effect on the formation energy.", "The hull is built from a list of measured and predicted phases of these elements, in the same method. Most of those were relaxed by a learned potential and then loosely by DFT, which in a few left the potential's cell as it was.", "In our tests the cohesive energies of 22 transition metals missed by 0.4 eV per atom on average, and a compound carries its elements' errors in proportion.", "The states at the Fermi level are averaged over about 0.1 eV.", "A label such as Ir1 counts that element's sites, in the structure's order.", "The formation energy is relative to fcc Ca, fcc Ir, tetragonal In and diamond Si.", "Our list of phases has no other structure of this formula, so none was compared."], "structure": {"cell": {"a": 9.883, "c": 3.404}, "sites": [["Ca", "4g", 0.1749, 0.6749, 0], ["Ir", "2c", 0, 0.5, 0.5], ["Ir", "8j", 0.0687, 0.2172, 0.5], ["In", "2a", 0, 0, 0], ["Si", "4g", 0.3759, 0.8759, 0]], "relaxed_in": "r²SCAN", "before_relaxation": {"source": "a calculated one from the Alexandria database", "space_group": "P4/mbm", "cell": {"a": 9.975, "c": 3.423}, "sites": [["Ca", "4g", 0.1753, 0.6753, 0], ["Ir", "2c", 0, 0.5, 0.5], ["Ir", "8j", 0.068, 0.2172, 0.5], ["In", "2a", 0, 0, 0], ["Si", "4g", 0.3761, 0.8761, 0]]}}, "values": {"formation_energy_eV_per_atom": -0.669, "energy_above_hull_meV_per_atom": 86, "cohesive_energy_eV_per_atom": 5.82, "band_gap_eV": 0.0, "states_at_fermi_level_per_eV_per_atom": 0.29, "unenhanced_sommerfeld_coefficient_mJ_per_K2_per_mol_of_atoms": 0.69, "density_g_per_cm3": 12.11, "volume_Å3_per_atom": 16.63, "magnetic_order": "none", "formation_energy_with_spin_orbit_eV_per_atom": -0.641, "band_gap_with_spin_orbit_eV": 0.0, "states_at_fermi_level_with_spin_orbit_per_eV_per_atom": 0.32, "dimensions_of_bonding": 3, "is_polar": false, "nearest_neighbours_Å": {"Ir–Si": 2.38, "Ca–Si": 2.81, "Ir–In": 2.82}, "neighbours": {"Ca": "3 Si (1 at 2.81 and 2 at 3.00 Å), 10 Ir (2 at 2.98, 4 at 3.08 and 4 at 3.14 Å) and 2 Ca at 3.40 Å", "Ir1": "4 Si at 2.43 Å, 4 Ir at 2.88 Å and 4 Ca at 2.98 Å", "Ir2": "2 Si at 2.38 Å (91° apart), 2 In at 2.82 Å, 2 Ir at 2.88 and 2.99 Å and 4 Ca (2 at 3.08 and 2 at 3.14 Å)", "In": "8 Ir at 2.82 Å [cube]", "Si": "6 Ir (4 at 2.38 and 2 at 2.43 Å) and 3 Ca (1 at 2.81 and 2 at 3.00 Å)"}, "shortest_distances_of_other_pairs_Å": {"In–In": 3.4, "Si–Si": 3.4, "Ca–In": 3.65, "In–Si": 3.91}, "lowest_mixture_of_other_formulas": [{"formula": "Ca5Ir19Si12", "space_group": "P-62m", "share_of_atoms": 0.6, "formation_energy_eV_per_atom": -0.89, "structure_is_by_analogy": true}, {"formula": "CaIr2", "space_group": "P6_3/mmc", "share_of_atoms": 0.2, "formation_energy_eV_per_atom": -0.545, "structure_is_by_analogy": true}, {"formula": "CaIrIn2", "space_group": "Pnma", "share_of_atoms": 0.2, "formation_energy_eV_per_atom": -0.56, "structure_is_from": "the Materials Project"}], "energy_above_that_mixture_meV_per_atom": 86}, "notes_on_the_results": {"notes": ["No lower state came from starting with parallel spins.", "Its electrons could fill whole bands, but these overlap the next by at least 0.98 eV."]}, "run_times": {"relaxation_and_ground_state": ["The learned potential PET-MAD, first guess at the structure, which DFT may not use (20 atoms): 9 s on 4 vCPUs (AMD EPYC).", "Our DFT code, r²SCAN single point, 2 runs (20 atoms): 23 s (108 k-points, light settings) and 38 s (32 k-points, spin-polarised) on 4 vCPUs (Intel Xeon).", "Our DFT code, r²SCAN single point, 3 runs (20 atoms): from 14 s (108 k-points, spin-polarised, light settings) to 18 s (256 k-points) on 16 vCPUs (Intel Xeon), summing to 50 s.", "Our DFT code, r²SCAN relaxation, 2 runs (20 atoms): 17 s (108 k-points, 6 steps) and 28 s (256 k-points, 4 steps) on 16 vCPUs (Intel Xeon).", "Our DFT code, r²SCAN single point with band energies (20 atoms, 126 k-points, bands at 96 k-points): 24 s on 16 vCPUs (Intel Xeon).", "Our DFT code, r²SCAN single point with density of states (20 atoms, 81 k-points, 648-point k-mesh for the density of states): 28 s on 16 vCPUs (Intel Xeon).", "Our DFT code, r²SCAN+SOC single point with density of states (20 atoms, 81 k-points, 648-point k-mesh for the density of states): 2.4 min on 16 vCPUs (Intel Xeon).", "Together these used 83 vCPU-minutes."]}}